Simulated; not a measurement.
{"formula": "Y2Te3", "space_group": "R-3m", "property": "self-trapping of a carrier as a small polaron", "of": {"carrier": "electron"}, "method": {"name": "r²SCAN+rVV10 supercell at one k-point, searched from several distortions in PBEsol, with the carrier's self-interaction avoided by taking its energy from an orbital of the distorted, neutral cell and its forces from a run with a twentieth of it", "program": "VASP 6.6.1, with our DFT code for the permittivities", "known_error": "In 34 cases in oxides and halides, of which only three were free holes, it agreed with measurement on whether a carrier traps itself."}, "notes": ["A starting distortion around a single atom was calculated for Y, and for no other element.", "The values leave out spin–orbit coupling.", "The remaining notes are on the crystal's structure and ground state.", "The gap in r²SCAN+rVV10 is typically 20 to 30% too narrow, by our tests.", "With spin–orbit coupling a gap in r²SCAN+rVV10 is usually too narrow, so it needn't be nearer the real one than the gap without."], "caution": "The crystal's structure or ground state is in some doubt; see the notes after the results.", "values": {"trapping_energy_eV": 0.0}, "structure": {"cell": {"a": 4.365, "c": 31.413}, "sites": [["Y", "6c", 0, 0, 0.3969], ["Te", "3a", 0, 0, 0], ["Te", "6c", 0, 0, 0.2196]], "relaxed_in": "r²SCAN+rVV10", "starting_structure": "a calculated one from the Alexandria database"}, "ground_state": {"method": "r²SCAN+rVV10", "program": "our DFT code", "energy_above_hull_meV_per_atom": 74, "magnetic_order": "none"}, "notes_on_the_results": {"notes": ["The supercell has 50 atoms, and its images lie 11.5 Å apart. In that cell, at one mean-value k-point, away from Γ, VASP relaxed one starting distortion with PBEsol, in which it never bound the electron, and then that one with r²SCAN+rVV10. In r²SCAN+rVV10, at that k-point, the undistorted cell's lowest empty orbital is 74% on Y and 26% on Te, counting only what lies within spheres about the atoms, which would miss much of it if it is s-like.", "No self-trapped electron was found. From the likeliest starting structure it spread too far to count as localised in both functionals, even when the forces that it exerts on the atoms were artificially increased. So the trapping energy is given as 0. A large polaron, wider than the cell, isn't ruled out.", "The remaining notes are on the crystal's structure and ground state.", "The crystal lies 74 meV per atom above another structure of this formula, one from the Materials Project in space group Fddd."]}, "run_times": {"this_property": ["Our DFT code, r²SCAN single point, 2 runs (5 atoms): 5 s (64 k-points) and 9 s (338 k-points) on 4 vCPUs (Intel Xeon).", "Our DFT code, r²SCAN single point with band energies, 3 runs (5 atoms, 64 k-points): from 7 s (bands at 19 k-points) to 9 s (bands at 49 k-points) on 4 vCPUs (Intel Xeon), summing to 24 s.", "Our DFT code, r²SCAN DFPT Γ-point phonons, permittivity and Born charges with their ground state (5 atoms, 100 k-points, 500-point k-mesh for the density and further k-points of its own for the field's response): 71 s on 16 vCPUs (Intel Xeon)."]}}